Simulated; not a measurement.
{"formula": "Ni2W(CN)8", "space_group": "I4/mcm", "property": "elastic stiffness", "method": {"name": "r²SCAN, from the stresses under strains of about 1% with the atoms relaxed, at 0 K", "program": "dft", "known_error": "In our tests of r²SCAN on semiconductors and insulators without moments, the bulk modulus was typically 6% from the measured one (167 crystals), and the shear modulus 4%, mostly too high (57)."}, "notes": ["The constants are the independent ones, in Voigt's notation, with x along a and y in the plane of a and b.", "The first three moduli are a polycrystal's, as Hill's means of Reuss's and Voigt's bounds, and they give the sound speeds and the Debye temperature. The hydrostatic bulk modulus is a single crystal's, in the limit of zero pressure. The minimum conductivity is Cahill's estimate of what vibrations alone would carry in the same solid fully disordered, at high temperature, and isn't the crystal's.", "An elastically stable crystal can still have unstable vibrations.", "The values leave out spin–orbit coupling.", "The remaining notes are on the crystal's structure and ground state.", "The gap in r²SCAN is typically 20 to 30% too narrow, by our tests."], "caution": "Some of these results are doubtful; see the notes after them.", "structure": {"cell": {"a": 10.865, "c": 12.64}, "sites": [["Ni", "8h", 0.1852, 0.6852, 0], ["W", "4a", 0, 0, 0.25], ["C", "32m", 0.0658, 0.1492, 0.3452], ["N", "32m", 0.1061, 0.2252, 0.3992]], "relaxed_in": "r²SCAN", "starting_structure": "a measured one from the Crystallography Open Database"}, "values": {"bulk_modulus_GPa": 36.6, "shear_modulus_GPa": 18.1, "young_modulus_GPa": 46.6, "poisson_ratio": 0.29, "elastically_stable": true, "elastic_constants_GPa": {"C11": 35.9, "C12": 32.8, "C13": 35.5, "C33": 70.8, "C44": 48.2, "C66": 40.0}, "density_g_per_cm3": 2.27, "hydrostatic_bulk_modulus_GPa": 34.3, "bulk_modulus_bounds_GPa": [34.3, 38.9], "shear_modulus_bounds_GPa": [6.3, 29.9], "universal_anisotropy_index": 19, "bulk_over_shear_modulus": 2.02, "young_moduli_along_x_y_z_GPa": [5.7, 5.7, 34.1], "linear_compressibilities_along_x_y_z_per_TPa": [15.1, 15.1, -0.98], "longitudinal_sound_speed_km_per_s": 5.18, "transverse_sound_speed_km_per_s": 2.82, "mean_sound_speed_km_per_s": 3.15, "debye_temperature_K": 348, "minimum_lattice_thermal_conductivity_W_per_m_K": 0.83}, "ground_state": {"method": "r²SCAN", "program": "dft", "energy_above_hull_meV_per_atom": 420, "magnetic_order": "none"}, "notes_on_the_results": {"notes": ["The crystal is so anisotropic that its polycrystal's shear modulus, and what follows from that, is only a rough guide."]}, "run_times": {"this_property": ["r²SCAN relaxation in a fixed cell for the elastic constants, 5 runs (38 atoms, 3×3×3 k-mesh): from 15 s (3 steps) to 35 s (5 steps) on 16 vCPUs (AMD EPYC), summing to 2.2 min."]}}